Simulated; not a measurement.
{"formula": "C14H13N5O5", "space_group": "P-1", "property": "point defect", "of": {"defect": "F on O's site", "site": ["O", "2i", 0.3431, 0.6752, 0.6106]}, "method": {"name": "HSE06 supercell at one k-point, with the atoms held where r²SCAN+rVV10 left them after a search in PBEsol, and corrected for its size", "program": "VASP 6.6.1, with our DFT code for the band gap and the permittivities, and pydefect 0.10.1 for the correction"}, "caution": "Some of these results are doubtful; see the notes after them.", "values": {"stable_charges": null, "transition_levels": null}, "structure": {"cell": {"a": 5.814, "b": 7.672, "c": 16.149, "alpha": 82.38, "beta": 81.01, "gamma": 86.44}, "sites": [["C", "2i", 0.0386, 0.4538, 0.1149], ["C", "2i", 0.0309, 0.4839, 0.807], ["C", "2i", 0.0707, 0.2212, 0.5222], ["C", "2i", 0.1015, 0.9716, 0.1008], ["C", "2i", 0.1086, 0.0574, 0.2458], ["C", "2i", 0.1638, 0.5025, 0.2333], ["C", "2i", 0.2074, 0.5481, 0.312], ["C", "2i", 0.2184, 0.9768, 0.1768], ["C", "2i", 0.2306, 0.6957, 0.5524], ["C", "2i", 0.2702, 0.4042, 0.1132], ["C", "2i", 0.2946, 0.6253, 0.4679], ["C", "2i", 0.4195, 0.9938, 0.319], ["C", "2i", 0.4413, 0.9012, 0.1822], ["C", "2i", 0.458, 0.0918, 0.7459], ["H", "2i", 0.0645, 0.8803, 0.7543], ["H", "2i", 0.0425, 0.9307, 0.9016], ["H", "2i", 0.0679, 0.5584, 0.9327], ["H", "2i", 0.071, 0.1539, 0.3956], ["H", "2i", 0.0316, 0.8422, 0.1014], ["H", "2i", 0.225, -0.0063, 0.0426], ["H", "2i", 0.2029, 0.4383, 0.7813], ["H", "2i", 0.2862, 0.1503, 0.7392], ["H", "2i", 0.3245, 0.4825, 0.4751], ["H", "2i", 0.3726, 0.5014, 0.3328], ["H", "2i", 0.4523, 0.6858, 0.4325], ["H", "2i", 0.4933, 0.0059, 0.3755], ["H", "2i", 0.4667, 0.1624, 0.8703], ["O", "2i", 0.255, 0.1566, 0.5399], ["O", "2i", 0.3491, 0.4315, 0.1845], ["O", "2i", 0.3592, 0.322, 0.9832], ["O", "2i", 0.3431, 0.6752, 0.6106], ["O", "2i", 0.381, 0.7292, 0.931], ["N", "2i", 0.0202, 0.7852, 0.5514], ["N", "2i", 0.0481, 0.6409, 0.3539], ["N", "2i", 0.0901, 0.6784, 0.4281], ["N", "2i", 0.2063, 0.0664, 0.3147], ["N", "2i", 0.4264, 0.3278, 0.0521]], "relaxed_in": "r²SCAN+rVV10", "starting_structure": "a measured one from the Crystallography Open Database"}, "ground_state": {"method": "r²SCAN+rVV10", "program": "our DFT code", "energy_above_hull_meV_per_atom": 346, "magnetic_order": "none"}, "notes_on_the_results": {"notes": ["Charges from +1 to −1 were calculated, in a supercell of 148 atoms whose images lie 9.3 Å apart. There, at one mean-value k-point, away from Γ, VASP relaxed eleven defect structures with PBEsol, and then, with r²SCAN+rVV10, the best at each charge that the defect held. A relaxation stops, often at its first step in the second functional, once it is predicted to gain under 4 meV more in the first or 8 meV in the second, and that gain is counted. One that runs out of steps may have up to 50 meV left. The size correction (after Kumagai and Oba) uses a static permittivity of 2.7 to 6.2 by axis. Of two sites it is on the one that is lowest at a charge of +1, by 0.35 eV in PBEsol. Its other charges were started only there, and on another site its levels may differ. Of the five sites that O has, only three were calculated.", "VASP then ran HSE06 on two of the defect's structures and on the perfect cell, with the atoms held. Those are the states that were stable in r²SCAN or might become so, and the hybrid hasn't tested any other charge. The valence-band top is the perfect cell's highest level, moved by r²SCAN's step from its k-point to the true top, and the gap of 2.6 eV is HSE06's by our DFT code.", "Its levels in HSE06 aren't settled, since not every run finished soundly.", "Counting from the valence-band top, the study from r²SCAN+rVV10's energies, in the same gap, has (+1/0) not settled.", "These further numbers aren't settled. HSE06 has only a state at a charge of +1, and so no level.", "The remaining notes are on the crystal's structure and ground state.", "Its volume ends 5% smaller than in the measured structure from which it began. The calculation leaves out thermal and zero-point expansion.", "In our tests on crystals of molecules, so narrow a gap in r²SCAN+rVV10 was typically 25 to 40% narrower than HSE06's, which may itself be too narrow."], "on_the_method": {"known_error": "Twenty donors' levels were 0.13 eV from measured ones on average, but the eight deeper than 0.1 eV were 0.3 off and the worst 1.2."}}, "run_times": {"this_property": ["Our DFT code, r²SCAN single point, 2 runs (74 atoms): 9 s (18 k-points) and 33 s (60 k-points) on 16 vCPUs (AMD EPYC).", "Our DFT code, r²SCAN single point with band energies, 3 runs (74 atoms): from 17 s (32 k-points, bands at 4 k-points) to 26 s (18 k-points, bands at 72 k-points) on 16 vCPUs (AMD EPYC), summing to 65 s.", "Our DFT code, HSE06 single point with band energies (74 atoms, 18 k-points, bands at 3 k-points): 6.3 min on 32 vCPUs (AMD EPYC).", "Our DFT code, r²SCAN DFPT Γ-point phonons, permittivity and Born charges with their ground state (74 atoms, 24 k-points, further k-points of its own for the field's response): 3.7 min on 16 vCPUs (AMD EPYC).", "pydefect, finite-size charge corrections, 11 runs: 2 to 4 s each on 4 vCPUs, summing to 31 s.", "Its runs, timed or not, include those on the perfect crystal, and the semilocal search for the defect's structures."]}}